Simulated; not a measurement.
{"formula": "BiGaAl2O6", "space_group": "C2/c", "property": "refractive index and optical absorption", "method": {"name": "r²SCAN with spin–orbit coupling, by independent particles, with the shift that would give HSE06's gap without the coupling, and without excitons, local fields or phonons", "program": "dft", "known_error": "In our tests it missed 15 measured gaps of compounds of Tl, Pb or Bi by 0.4 eV on average, mostly too low, and eight refractive indices were 4% too high."}, "notes": ["Each transition is smeared by 0.1 eV, which limits how well an onset is placed.", "The remaining notes are on the crystal's structure and ground state.", "With spin–orbit coupling a gap in r²SCAN is usually too narrow, so it needn't be nearer the real one than the gap without."], "values": {"refractive_index_at_long_wavelengths": 1.98, "electronic_permittivity": 3.91, "refractive_index_at_589_nm": 2.05, "refractive_index_at_589_nm_by_polarisation": {"at 10° from a": 1.99, "along b": 2.05, "at 16° from c": 2.09}, "birefringence_at_long_wavelengths": 0.11, "birefringence_at_589_nm": 0.106, "abbe_number": 19, "onset_of_direct_absorption_at_1_per_μm_eV": 3.65, "onset_above_band_gap_eV": 0.07, "onset_of_direct_absorption_at_10_per_μm_eV": 3.85, "direct_absorption_at_589_nm_per_μm": 0, "efficiency_of_an_ideal_solar_cell_0.5_μm_thick_by_direct_absorption_percent": 0.7}, "structure": {"cell": {"a": 8.661, "b": 10.683, "c": 6.055, "beta": 116.12}, "sites": [["Bi", "4e", 0, 0.1044, 0.25], ["Ga", "4e", 0, 0.7965, 0.25], ["Al", "8f", 0.1288, 0.4261, 0.1688], ["O", "8f", 0.1003, 0.2671, 0.059], ["O", "8f", 0.1199, 0.4514, 0.4595], ["O", "8f", 0.1317, 0.0782, 0.6875]], "relaxed_in": "r²SCAN", "starting_structure": "a calculated one from the Alexandria database"}, "ground_state": {"method": "r²SCAN", "program": "dft", "energy_above_hull_meV_per_atom": 112, "magnetic_order": "none"}, "notes_on_the_results": {"notes": ["Every transition is moved up by 0.83 eV, which without the coupling would make the least direct gap 4.14 eV, as in HSE06. The coupling narrows r²SCAN's least direct gap by 0.49 eV, to 2.82 eV, which the shift makes 3.65 eV. It narrows r²SCAN's band gap by 0.48 eV, and the same change turns the 4.06 eV in HSE06 into 3.58 eV.", "The polarisations' onsets lie close together: their spread, from where one reaches 1 per μm to where all do, is 0.01 eV.", "Up to 11 eV, the mean ε₂, smoothed by 0.1 eV, has peaks of 3.1 at 4.7 eV, 3.8 at 6.3 eV and 3.3 at 7.6 eV.", "Without the coupling, by the same functional and shift, absorption would reach 1 per μm at 4.14 eV, which is 0.08 eV above its band gap of 4.06 eV; the spread between polarisations would be 0.37 eV; the index at 589 nm would be 1.99; the Abbe number would be 25.8; a film's efficiency would be 0.0%.", "The remaining notes are on the crystal's structure and ground state.", "Without spin–orbit coupling, a wide gap in r²SCAN of an oxide of Bi is typically within about 10% of the measured edge of absorption."]}, "run_times": {"this_property": ["r²SCAN single point (20 atoms, 36 k-points): 8 s on 4 vCPUs (AMD EPYC).", "HSE06 single point with band energies (20 atoms, 3×3×3 k-mesh, bands at 9 k-points): 26 s on 16 vCPUs (AMD EPYC).", "r²SCAN+SOC single point with band energies (20 atoms, 36 k-points, with a search for the band edges over many further k-points): 14 s on 16 vCPUs (AMD EPYC).", "r²SCAN+SOC single point with independent-particle optics (20 atoms, 48 k-points, 1,296-point k-mesh for the optics, 114 empty bands): 60 min on 16 vCPUs (AMD EPYC).", "r²SCAN single point with independent-particle optics (20 atoms, 48 k-points, 1,296-point k-mesh for the optics, 57 empty bands): 2.5 min on 16 vCPUs (AMD EPYC).", "r²SCAN single point with independent-particle optics (20 atoms, 80 k-points, 57 empty bands, k·p interpolation between the k-points): 7.4 min on 4 vCPUs (AMD EPYC).", "Together these used 17 vCPU-hours."]}}